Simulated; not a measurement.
{"formula": "Ge3N4", "space_group": "P6_3/m", "property": "infrared spectrum", "method": {"name": "r²SCAN, from the harmonic vibrations at Γ and the Born charges", "program": "dft", "known_error": "In our tests of r²SCAN on 200 measured infrared and Raman lines of 41 crystals, half of the frequencies were within 1.6% and nine in ten within 7%, soft ones worst, but no intensity was compared with a measurement."}, "notes": ["By symmetry, the optical modes are 4Ag + 2E1g + 5E2g, seen in Raman spectra alone; 2Au + 4E1u, seen in infrared spectra alone; and 3Bg + 4Bu + 2E2u, seen in neither.", "The lines are at their harmonic, transverse frequencies. Stability away from Γ wasn't calculated. Only some are described one by one, mostly the strongest. Intensities are areas, averaged over directions and for a mole of the formula as it's written. A relative one has the largest as 100, and is null where symmetry forbids the line. Brackets give the direction of the field that is absorbed. Only the main shares of the kinetic energy are given. A line with no motion named may still stretch bonds.", "The remaining notes are on the crystal's structure and ground state.", "The gap in r²SCAN is typically 20 to 30% too narrow, by our tests."], "values": {"infrared_active_lines": 6, "strongest_line_cm-1": 761, "its_intensity_km_per_mol": 3966, "total_intensity_km_per_mol": 7284, "highest_polar_longitudinal_frequency_cm-1": 931, "lines": [{"frequency_cm-1": 113, "symmetry": "Ag", "relative_intensity": null, "raman_active": true, "kinetic_energy": "Ge 89%"}, {"frequency_cm-1": 239, "symmetry": "Au (∥ c)", "relative_intensity": 5, "raman_active": false, "kinetic_energy": "N 96%"}, {"frequency_cm-1": 280, "symmetry": "E1u (⊥ c)", "relative_intensity": 9, "raman_active": false, "kinetic_energy": "N 56%, Ge 44%"}, {"frequency_cm-1": 343, "symmetry": "E1u (⊥ c)", "relative_intensity": 13, "raman_active": false, "kinetic_energy": "Ge 58%, N 42%"}, {"frequency_cm-1": 724, "symmetry": "Au (∥ c)", "relative_intensity": 55, "raman_active": false, "kinetic_energy": "N 84%, Ge 16%", "motion": "stretches Ge–N"}, {"frequency_cm-1": 761, "symmetry": "E1u (⊥ c)", "relative_intensity": 100, "raman_active": false, "kinetic_energy": "N 87%", "motion": "stretches Ge–N"}, {"frequency_cm-1": 916, "symmetry": "Bu", "relative_intensity": null, "raman_active": false, "kinetic_energy": "N 95%", "motion": "stretches Ge–N"}], "all_absorbing_lines_cm-1": [239, 280, 343, 724, 761, 901], "their_relative_intensities": [5, 9, 13, 55, 100, 2]}, "structure": {"cell": {"a": 8.043, "c": 3.08}, "sites": [["Ge", "6h", 0.1713, 0.4063, 0.25], ["N", "2c", "1/3", "2/3", 0.25], ["N", "6h", 0.3306, 0.3028, 0.25]], "relaxed_in": "r²SCAN", "starting_structure": "a calculated one from the Materials Project"}, "ground_state": {"method": "r²SCAN", "program": "dft", "energy_above_hull_meV_per_atom": 0, "magnetic_order": "none"}, "notes_on_the_results": {"notes": ["The Born charges, as means over directions and each element's atoms, are 3.41 for Ge and −2.56 for N."]}, "run_times": {"this_property": ["r²SCAN DFPT Γ-point phonons, permittivity and Born charges with their ground state (14 atoms, 144 k-points, 432-point k-mesh for the field's response in a reduced basis): 2.8 min on 16 vCPUs (AMD EPYC)."]}}